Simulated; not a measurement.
{"formula": "Ca2TeS", "space_group": "P6_3/mmc", "property": "spin–orbit splittings at the band edges", "method": {"name": "r²SCAN with spin–orbit coupling", "program": "dft", "known_error": "In our tests on 11 semiconductors with no atom heavier than tellurium, r²SCAN's split-off energies were typically 5% under the measured ones (in Carrier and Wei, arXiv:cond-mat/0403409), while its gaps are usually too narrow, and its spin splittings have had only one test against measurement (Sakano et al., arXiv:1205.3005)."}, "notes": ["The bands, and so the gap, were made self-consistent with spin–orbit coupling, with no atom moved.", "The crystal has an inversion, which with time reversal keeps every level twofold, so no band's spins are split.", "The remaining notes are on the crystal's structure and ground state.", "The gap in r²SCAN+rVV10 is typically 20 to 30% too narrow, by our tests.", "With spin–orbit coupling a gap in r²SCAN+rVV10 is usually too narrow, so it needn't be nearer the real one than the gap without."], "values": {"r²SCAN_gap_without_the_coupling_eV": 1.7, "r²SCAN_gap_with_the_coupling_eV": 1.45, "valence_top_at": "Γ", "conduction_bottom_at": "M", "valence_spin_splitting_meV": 0, "valence_spin_splitting_coefficient_α_eV_Å": 0, "conduction_spin_splitting_meV": 0, "conduction_spin_splitting_coefficient_α_eV_Å": 0}, "structure": {"cell": {"a": 4.222, "c": 14.106}, "sites": [["Ca", "4f", "1/3", "2/3", 0.6113], ["Te", "2c", "1/3", "2/3", 0.25], ["S", "2a", 0, 0, 0]], "relaxed_in": "r²SCAN+rVV10", "starting_structure": "a calculated one from the Alexandria database"}, "ground_state": {"method": "r²SCAN+rVV10", "program": "dft", "energy_above_hull_meV_per_atom": 62, "magnetic_order": "none"}, "notes_on_the_results": {"notes": ["Without the coupling, neither edge is a threefold level that lies clear of the other bands, so no split-off energy is given."]}, "run_times": {"this_property": ["r²SCAN single point, 2 runs (8 atoms): 7 s (72 k-points) and 8 s (243 k-points) on 4 vCPUs (AMD EPYC).", "r²SCAN single point with band energies, 2 runs (8 atoms, 72 k-points): 6 s (bands at 8 k-points) and 12 s (bands at 47 k-points) on 4 vCPUs (AMD EPYC).", "r²SCAN+SOC single point with band energies (8 atoms, 72 k-points, with a search for the band edges over many further k-points): 8 s on 16 vCPUs (AMD EPYC).", "Together these used 4.3 vCPU-minutes."]}}